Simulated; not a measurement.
{"formula": "TlBrCl4", "space_group": "C2/c", "property": "effective masses", "method": {"name": "r²SCAN+rVV10 without spin–orbit coupling or phonons, as the bare bands' conductivity masses, averaged over each edge's carriers at 300 K", "program": "The DFT code and BoltzTraP2 26.3.1", "known_error": "We have no test on bands as narrow as its holes', whose masses depend strongly on the functional, and whose real carriers often hop as small polarons, while in our tests the electrons' masses of 12 semiconductors were 8% off HSE06's."}, "notes": ["A carrier's mass is the harmonic mean over directions.", "The distance to the next band is the least at one k-point, among the states within 0.1 eV of the edge.", "Values are capped at 50 mₑ. A heavier mass is only rough, and the interpolation's noise can make it far too light.", "Coordinates of k are in the reciprocal axes of the conventional cell.", "The remaining notes are on the crystal's structure and ground state.", "The gap of a halide in r²SCAN+rVV10 is typically 25 to 35% too narrow, by our tests."], "structure": {"cell": {"a": 6.847, "b": 17.719, "c": 6.489, "beta": 95.64}, "sites": [["Tl", "4e", 0, 0.0542, 0.25], ["Br", "4e", 0, 0.6614, 0.25], ["Cl", "8f", 0.1797, 0.1621, 0.0664], ["Cl", "8f", 0.2297, 0.0451, 0.5916]], "relaxed_in": "r²SCAN+rVV10", "starting_structure": "a calculated one from the Alexandria database"}, "values": {"electron_mass_mₑ": 1.4, "electron_masses_by_direction_mₑ": {"along b": 1.2, "normal to the ab plane": 1.2, "along a": 1.9}, "electron_mass_within_layers_mₑ": 1.5, "electron_density_of_states_mass_mₑ": 1.3, "effective_density_of_conduction_states_at_300_K_per_cm3": 3.7e+19, "conduction_bottom_at": "Γ", "distance_to_the_next_conduction_band_eV": 0.35, "hole_mass_mₑ": 3.5, "hole_masses_by_direction_mₑ": {"at 4° from a": 1.4, "at 4° from the normal to the ab plane": 9.0, "along b": "over 50"}, "hole_mass_within_layers_mₑ": 2.4, "hole_density_of_states_mass_mₑ": 7.0, "effective_density_of_valence_states_at_300_K_per_cm3": 4.6e+20, "valence_top_at": "near k = (0.02, 0, 0.19)", "distance_to_the_next_valence_band_eV": 0.0}, "ground_state": {"method": "r²SCAN+rVV10", "program": "dft", "energy_above_hull_meV_per_atom": 43, "magnetic_order": "none"}, "notes_on_the_results": {"notes": ["The valence band comes within 0.02 eV of its top at Γ too.", "Holes, whose edge lies at a point near k = (0.02, 0, 0.19): 1.37 mₑ at 4° from a, 9.02 at 4° from the normal to the ab plane and 50 along b, with a harmonic mean of 3.48. Within the layers the mass runs from 1.37 mₑ at 4° from a to 9.02 at 4° from the normal to the ab plane, with a harmonic mean of 2.37. Their band comes within 0.02 eV of that edge at Γ, where the gap counts as direct. Their density-of-states mass, with all bands and valleys, is 6.97 mₑ. At the edge's own wavevector, the next band lies 0.12 eV lower. Among the states within 0.1 eV of the edge, that vertical distance falls to zero."]}, "run_times": {"this_property": ["r²SCAN+rVV10 single point with band energies, 5 runs (12 atoms, 24 k-points): from 7 s (bands at 46 k-points) to 40 s (bands at 258 k-points) on 16 vCPUs, summing to 1.8 min.", "r²SCAN+rVV10 single point with band energies (12 atoms, 24 k-points, bands at 1 k-point): 11 s on 4 vCPUs (Intel Xeon).", "BoltzTraP2, band interpolation and Boltzmann transport (12 atoms, 6 bands, 556 irreducible k-points): 4 s on 4 vCPUs (AMD EPYC).", "Together these used 30 vCPU-minutes."]}}